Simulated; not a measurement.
{"formula": "HfZrO4", "space_group": "I4_1/a", "property": "Bader charges", "method": {"name": "r²SCAN, with Bader's analysis of the density", "program": "our DFT code", "known_error": "In our tests on over 100 crystals, our DFT code's and VASP's mean charges of an element differed by 0.01 e in the median, and by about 0.3 e at most, in perchlorates, where our DFT code's match a calculation with all the electrons."}, "notes": ["A Bader charge is not an oxidation state: in a salt it's usually smaller, and in an alloy it also counts how the atoms share the space.", "Our own script averages the atoms' charges, and gives any maximum of the density on a bond between two like atoms of a non-metal or metalloid to those atoms.", "The values leave out spin–orbit coupling.", "The remaining notes are on the crystal's structure and ground state.", "The gap in r²SCAN is typically 20 to 30% too narrow, by our tests."], "values": {"mean_charges_e": {"Hf": 2.74, "Zr": 2.7, "O": -1.36}, "mean_basin_volumes_Å3": {"Hf": 9.8, "Zr": 9.8, "O": 11.9}}, "structure": {"origin_choice": 2, "cell": {"a": 5.076, "c": 10.43}, "sites": [["Hf", "4a", 0, 0.25, 0.125], ["Zr", "4b", 0, 0.25, 0.625], ["O", "16f", 0.2486, -0.0012, 0.7768]], "relaxed_in": "r²SCAN", "starting_structure": "a calculated one from the Materials Project"}, "ground_state": {"method": "r²SCAN", "program": "our DFT code", "energy_above_hull_meV_per_atom": 38, "magnetic_order": "none"}, "run_times": {"this_property": ["Our DFT code, r²SCAN single point with Bader charges (12 atoms, 288 k-points): 13 s on 4 vCPUs (AMD EPYC)."]}}